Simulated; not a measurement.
{"formula": "C30H24N10O2", "space_group": "P-1", "property": "orbital make-up of the electronic states", "method": {"name": "r²SCAN+rVV10, with Löwdin's projections of the states", "program": "our DFT code", "known_error": "In our tests on 61 crystals, our DFT code and VASP agreed within 0.05 eV on a centre and 1 point on a share nine times in ten, but another choice of orbitals often changes a share by 10 to 60% of itself, and typically moves a centre by 0.1 eV, or by 0.3 for an early metal's d and 0.7 for a metal's p."}, "notes": ["Our DFT code projects the states on free atoms' orbitals, made orthogonal by Löwdin's method, and our own script averages over energy, so counts and shares are approximate.", "A shell's centre is the mean energy of the middle 80% of its filled states, over all its element's atoms, and its marks are the means around their 10% and 90% points. Its count includes its share of the bonds, so a formally empty shell has one too.", "Energies are from the valence-band top, and states are counted down to −12 eV. A shell may have gaps between its marks, so its centre is a mean and needn't be a level. Weight in a distant band can pull a mark far out, and the centre too.", "The shares of the highest filled and the lowest empty state are means over any states that are degenerate with them. Those within 0.3 eV can differ, since a flatter band nearby can outweigh that state.", "The rest of the states lies in shells that aren't named, such as most elements' outer s, or in no orbital, as between the atoms.", "The remaining notes are on the crystal's structure and ground state.", "In a crystal of molecules, the gap in r²SCAN+rVV10 was typically 35 to 45% narrower than by G₀W₀ in our tests."], "caution": "Some of these results are doubtful; see the notes after them.", "values": {"filled_shells": {"C 2p": {"electrons_per_atom": 2.6, "centre_eV": -5.64, "lower_mark_eV": -10.0, "upper_mark_eV": -1.9}, "H 1s": {"electrons_per_atom": 0.6, "centre_eV": -6.82, "lower_mark_eV": -10.8, "upper_mark_eV": -4.0}, "O 2p": {"electrons_per_atom": 4.7, "centre_eV": -5.05, "lower_mark_eV": -9.5, "upper_mark_eV": -1.5}, "N 2p": {"electrons_per_atom": 3.4, "centre_eV": -4.91, "lower_mark_eV": -10.2, "upper_mark_eV": -1.9}}, "shares_within_0.3_eV_of_the_valence_band_top_percent": {"C 2p": 63, "O 2p": 35, "the rest": 2}, "shares_within_0.3_eV_of_the_conduction_band_bottom_percent": {"C 2p": 57, "N 2p": 39, "the rest": 4}, "shares_of_the_highest_filled_state_percent": {"C 2p": 63, "O 2p": 35, "N 2p": 1, "the rest": 2}, "shares_of_the_lowest_empty_state_percent": {"C 2p": 50, "N 2p": 44, "H 1s": 1, "the rest": 5}}, "structure": {"cell": {"a": 7.059, "b": 7.511, "c": 12.942, "alpha": 104.75, "beta": 93.39, "gamma": 108.31}, "sites": [["C", "2i", 0.0179, 0.4038, 0.0765], ["C", "2i", 0.1234, 0.8965, 0.2723], ["C", "2i", 0.1634, 0.5657, 0.9462], ["C", "2i", 0.1795, 0.4678, 0.0228], ["C", "2i", 0.1979, 0.9545, 0.1847], ["C", "2i", 0.1934, 0.2142, 0.3739], ["C", "2i", 0.1921, 0.3514, 0.4757], ["C", "2i", 0.236, 0.6052, 0.6032], ["C", "2i", 0.2724, 0.1529, 0.194], ["C", "2i", 0.2699, 0.2854, 0.29], ["C", "2i", 0.2934, 0.812, 0.663], ["C", "2i", 0.3173, 0.0467, 0.8212], ["C", "2i", 0.362, 0.9536, 0.6094], ["C", "2i", 0.3837, 0.1976, 0.7739], ["C", "2i", 0.4104, 0.1491, 0.6661], ["H", "2i", 0.0301, 0.3285, 0.1364], ["H", "2i", 0.0301, 0.1634, 0.5666], ["H", "2i", 0.0627, 0.7421, 0.2671], ["H", "2i", 0.1969, 0.8449, 0.1118], ["H", "2i", 0.2915, 0.6991, 0.846], ["H", "2i", 0.3204, 0.4441, 0.0405], ["H", "2i", 0.3338, 0.2044, 0.1279], ["H", "2i", 0.299, 0.0784, 0.906], ["H", "2i", 0.3239, 0.4417, 0.3013], ["H", "2i", 0.3727, 0.9068, 0.5244], ["H", "2i", 0.4107, 0.3477, 0.82], ["H", "2i", 0.4659, 0.2609, 0.6255], ["O", "2i", 0.3265, 0.6327, 0.8982], ["N", "2i", 0.1081, 0.3003, 0.5595], ["N", "2i", 0.1199, 0.0221, 0.3656], ["N", "2i", 0.1351, 0.4604, 0.642], ["N", "2i", 0.2743, 0.5449, 0.5011], ["N", "2i", 0.2745, 0.8581, 0.7682]], "relaxed_in": "r²SCAN+rVV10", "starting_structure": "a measured one from the Crystallography Open Database"}, "ground_state": {"method": "r²SCAN+rVV10", "program": "our DFT code", "energy_above_hull_meV_per_atom": 218, "magnetic_order": "none"}, "notes_on_the_results": {"notes": ["What a shell has below the lowest energy that is counted, as in the 2s bands of N, O and F, is left out, so its count can be short. That limit may run through a band here, so the marks and centres of C 2p, H 1s and N 2p may depend on it.", "The remaining notes are on the crystal's structure and ground state.", "Its volume ends 7% smaller than in the measured structure from which it began. The calculation leaves out thermal and zero-point expansion."]}, "run_times": {"this_property": ["Our DFT code, r²SCAN+rVV10 single point with density of states (66 atoms, 48 k-points, 360-point k-mesh for the density of states): 1.9 min on 16 vCPUs (AMD EPYC)."]}}